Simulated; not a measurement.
{"formula": "LaMn3Rh4O12", "space_group": "Im-3", "property": "Bader charges", "method": {"name": "r²SCAN+U (U = 1.7 eV on Mn), with Bader's analysis of the density", "program": "our DFT code", "known_error": "In our tests on over 100 crystals, our DFT code's and VASP's mean charges of an element differed by 0.01 e in the median, and by about 0.3 e at most, in perchlorates, where our DFT code's match a calculation with all the electrons."}, "notes": ["A Bader charge is not an oxidation state: in a salt it's usually smaller, and in an alloy it also counts how the atoms share the space.", "Our own script averages the atoms' charges, and gives any maximum of the density on a bond between two like atoms of a non-metal or metalloid to those atoms.", "The remaining notes are on the crystal's structure and ground state.", "In our tests on oxides, the gap in r²SCAN with a U missed measured ones by 0.5 eV on average, and was about as often too wide as too narrow.", "r²SCAN+U can choose the wrong magnetic order, or give one to a crystal that really has none."], "structure": {"cell": {"a": 7.531}, "sites": [["La", "2a", 0, 0, 0], ["Mn", "6b", 0, 0.5, 0.5], ["Rh", "8c", 0.25, 0.25, 0.25], ["O", "24g", 0, 0.1722, 0.3127]], "relaxed_in": "r²SCAN+U (U = 1.7 eV on Mn)", "starting_structure": "a calculated one from the Open Quantum Materials Database"}, "values": {"mean_charges_e": {"La": 2.18, "Mn": 1.8, "Rh": 1.41, "O": -1.1}, "mean_basin_volumes_Å3": {"La": 16.4, "Mn": 9.0, "Rh": 11.3, "O": 10.4}}, "ground_state": {"method": "r²SCAN+U", "program": "our DFT code", "energy_above_hull_meV_per_atom": 0, "magnetic_order": "antiferromagnetic"}, "run_times": {"this_property": ["Our DFT code, r²SCAN+U single point with Bader charges (40 atoms, 108 k-points, spin-polarised): 32 s on 16 vCPUs (AMD EPYC)."]}}